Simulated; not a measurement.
{"material": "amorphous HfAl₂O₅", "defect": "Ta in place of Hf", "method": "These results are calculated by density functional theory, in the hybrid HSE06 unless a key names another functional. The film is modelled by 6 periodic cells, with no surface, which were chosen from 8 for a low energy and a wide gap. First the learned potential PET-MAD-S 1.6 quenched them from the melt at about 70 K/ps, with springs to keep hot anions from pairing. r²SCAN then aged each by keeping whichever of over 100 local disturbances lowered it, and r²SCAN+rVV10 relaxed it to zero stress. Plain r²SCAN then relaxed its atoms once more. Each site is a random Hf atom of a cell. The film only relaxes about the defect, and isn't melted or annealed with it, so an impurity that was there during growth may be bonded otherwise. Our plane-wave PAW DFT code relaxed each charge at fixed volume and spin, first in r²SCAN (500 eV) from distorted starts and from the neighbouring charges' structures, and then in HSE06 (450 eV) from the best of those, at the k-point (¼, ¼, ¼), with Γ too for the band edges. Spin–orbit coupling and zero-point motion are left out. Charged cells have Kumagai and Oba's correction, and vertical levels that of Gake et al., both in our own code, with the film's dielectric constants from perturbation theory in r²SCAN, at Γ in one to three of its cells.", "known_error": "In our tests, mostly on vacancies, H and main-group guests in oxides and nitrides, a site's thermodynamic level in HSE06 moved by 0.05 eV in VASP at the same structures (root mean square), by 0.2 in a cell four times as large, and by 0.2 with 60% more starts, which moved a mean of six sites by 0.1. Most hardly moved, and a few by 1 eV or more. Those starts moved HSE06's vertical levels by 0.4 eV, and formation energies in both HSE06 and r²SCAN by 0.2, apart from two sites in Si₃N₄. Where we compared them, HSE06's gaps of such cells lay from about 1.5 eV under measured ones (SiO₂ and AlN) to about 1 over (Nb₂O₅), so whether a level near an edge is in a real film's gap isn't settled.", "check_against_measurements": "In HSE06, eleven vertical levels in amorphous oxides were 0.9 eV from measured absorption, photoemission and detrapping energies (root mean square), which misses our bar of 0.6, though an absorption also has the attraction that these leave out. The error in a change was 1.2 eV, against 2.1 for predicting none. HSE06's thermodynamic levels in two silicate glasses failed against redox potentials in melts: under 80% of pairs were in order, and changes were worse than predicting none. A melt compensates each charge and these cells don't, and the errors follow the defect's charge, by about 1 eV for each unit.", "definitions": "A level is the Fermi level at which two relaxed charges are equal in energy, whatever barrier lies between them. A vertical level keeps the atoms of its first charge, and has no attraction between electron and hole. Each method's edges are its own highest filled and lowest empty levels of the same cell with nothing added. They can be tail states, and they and the film's own traps can lie on the miscoordinated atoms that a fast quench leaves. U is the level at which a charge gains an electron less that at which it loses one. It is given only at sites where every carrier is on or beside the defect, and the spin on the Ta changes in both steps with no bond between anions made or broken, so its mean needn't be the difference of the mean levels. A carrier counts as spread if under about half of it lies in a sphere of 15 atoms' volume. So small a cell can't hold a shallow, hydrogen-like state. A state with no unpaired electron is spin-restricted. Each method has its own state of each charge, which is the lowest that it found, except that one with a spread carrier has to be 0.7 eV lower to count, and one with a carrier trapped elsewhere 0.5 eV. Charges that weren't tried can be lower, as the film itself can trap further carriers. A bond is any contact within 0.45 Å of the covalent radii's sum that no third atom bridges at over 80°. Formation energies have the Fermi level at the method's own valence edge, and exchange atoms with bcc Ta and hcp Hf. They leave out what the glass itself gained, where undoing the defect shows a gain. If the Ta held all the change, its formal valence would be the charge plus 4. An atom's spin or share is that in its Voronoi cell.", "charges_tried": ["+1", "0", "−1"], "site": "4 of 6", "place_angstrom": [10.69, 8.16, 0.79], "bonds_of_the_Hf_that_was_there_in_r2scan": "O at 2.00, O at 2.03, O at 2.05, O at 2.06, O at 2.11, O at 2.23 Å", "the_host_cells_atoms_by_number_of_bonds_in_r2scan": {"Al": {"4": 11, "5": 14, "6": 3}, "Hf": {"5": 1, "6": 5, "7": 7, "8": 1}, "O": {"3": 56, "4": 14}}, "structure_before_relaxing_made_from_the_r2scan_host": {"lattice_angstrom": [[10.934, -0.14, -0.253], [-0.141, 10.723, 0.307], [-0.256, 0.307, 10.741]], "positions_angstrom": {"Al1": [0.9, 2.64, 5.91], "Al2": [6.84, 1.38, 4.79], "Al3": [3.0, 7.56, 7.32], "Al4": [10.13, 5.94, 3.9], "Al5": [8.46, 6.09, 8.1], "Al6": [3.9, 10.09, 0.85], "Al7": [1.89, 6.0, 2.63], "Al8": [7.35, 5.9, 5.12], "Al9": [3.39, 3.3, 1.44], "Al10": [8.33, 7.01, 1.86], "Al11": [2.04, 9.38, 3.43], "Al12": [5.08, 3.22, 9.23], "Al13": [4.95, 5.26, 10.71], "Al14": [5.94, 6.22, 2.27], "Al15": [8.97, 0.22, 1.01], "Al16": [9.82, 8.04, 5.86], "Al17": [10.55, 1.04, 7.69], "Al18": [1.89, 9.73, 9.58], "Al19": [10.2, 8.96, 8.16], "Al20": [4.28, 7.53, 0.59], "Al21": [4.8, 0.83, 2.6], "Al22": [3.01, 4.69, 5.43], "Al23": [5.06, 3.91, 3.64], "Al24": [5.84, 6.25, 7.98], "Al25": [6.7, 0.94, -0.03], "Al26": [0.56, 5.75, 6.93], "Al27": [4.24, 2.04, 6.36], "Al28": [8.37, 3.32, 3.87], "Hf29": [4.0, 7.22, 4.4], "Hf30": [5.2, 9.39, 6.72], "Hf31": [0.33, 3.38, 2.32], "Hf32": [2.12, 2.41, 9.11], "Hf33": [7.44, 0.82, 7.65], "Hf34": [1.56, 6.05, 10.22], "Hf35": [10.25, 0.5, 3.95], "Hf36": [8.27, 3.82, 0.59], "Hf37": [6.69, 8.68, 10.14], "Hf38": [0.94, 0.61, 0.81], "Hf39": [10.09, 3.58, 8.93], "Hf40": [7.44, 9.19, 4.22], "Hf41": [1.86, 10.45, 6.56], "O42": [3.47, 10.21, 2.67], "O43": [1.66, 6.58, 8.1], "O44": [9.22, 10.41, 8.23], "O45": [0.13, 1.85, 9.86], "O46": [1.21, 11.11, 8.51], "O47": [4.93, 4.64, 1.82], "O48": [6.63, 3.05, 3.89], "O49": [6.11, 0.31, 3.58], "O50": [8.25, 7.4, 5.01], "O51": [1.39, 4.44, 6.02], "O52": [7.1, 5.65, 6.84], "O53": [1.16, 10.37, 4.58], "O54": [1.91, 2.19, 1.54], "O55": [6.97, 10.4, 6.09], "O56": [7.01, 7.81, 2.64], "O57": [2.44, 1.8, 5.98], "O58": [3.19, 5.27, 3.77], "O59": [5.22, 0.73, 0.87], "O60": [6.11, 3.84, 10.69], "O61": [9.22, 3.45, 2.39], "O62": [10.06, 10.07, 0.39], "O63": [6.19, 1.78, 9.06], "O64": [8.75, 7.68, 0.3], "O65": [9.27, 7.61, 7.56], "O66": [0.29, 8.8, 9.83], "O67": [1.02, 6.71, 1.07], "O68": [3.43, 6.35, 10.47], "O69": [-0.01, 1.0, 6.14], "O70": [8.74, 4.92, 4.53], "O71": [2.76, 9.15, 8.17], "O72": [6.19, 1.91, 6.39], "O73": [0.29, 9.06, 6.97], "O74": [4.41, 7.23, 2.35], "O75": [7.53, 10.19, 0.2], "O76": [0.53, 2.8, 7.7], "O77": [6.3, 9.81, 8.47], "O78": [2.5, 0.6, 10.35], "O79": [4.18, 0.24, 6.24], "O80": [8.42, 4.79, 9.39], "O81": [3.49, 6.19, 6.14], "O82": [5.21, 9.02, 0.2], "O83": [3.61, 3.36, 10.44], "O84": [7.11, 7.07, 8.9], "O85": [5.04, 4.98, 8.83], "O86": [10.49, 1.15, 1.88], "O87": [10.36, 3.62, 0.23], "O88": [-0.1, 6.77, 5.61], "O89": [3.15, 8.67, 5.77], "O90": [0.32, 2.59, 4.22], "O91": [8.98, 2.14, 7.96], "O92": [8.61, 1.71, 4.59], "O93": [10.08, 5.15, 7.61], "O94": [7.62, 5.42, 1.79], "O95": [0.99, 9.52, 2.05], "O96": [8.11, 1.76, 0.65], "O97": [5.64, 8.34, 5.02], "O98": [4.2, 2.47, 2.83], "O99": [4.32, 3.54, 5.32], "O100": [2.15, 4.62, 1.44], "O101": [9.31, 9.54, 5.07], "O102": [4.77, 7.62, 7.74], "O103": [9.88, 7.18, 2.62], "O104": [5.92, 6.62, 0.36], "O105": [5.86, 5.68, 4.08], "O106": [2.15, 7.62, 3.52], "O107": [1.23, 4.25, 9.55], "O108": [3.85, 2.57, 8.04], "O109": [8.52, 10.3, 2.91], "O110": [0.46, 5.19, 3.32], "O111": [2.63, 8.92, 11.02], "Ta112": [10.69, 8.16, 0.79]}}, "gap_in_hse06_ev": 5.54, "gap_in_r2scan_ev": 4.41, "levels": [{"charges": "+1/0", "above_valence_edge_in_hse06_ev": 4.01, "below_conduction_edge_in_hse06_ev": 1.52, "above_valence_edge_in_r2scan_ev": 3.28}, {"charges": "0/−1", "above_valence_edge_in_hse06_ev": 4.61, "below_conduction_edge_in_hse06_ev": 0.92, "above_valence_edge_in_r2scan_ev": 3.68}], "vertical_levels": [{"from_charge": "+1", "to_charge": "0", "above_valence_edge_in_hse06_ev": 5.1, "below_conduction_edge_in_hse06_ev": 0.44}, {"from_charge": "0", "to_charge": "+1", "above_valence_edge_in_hse06_ev": 2.88, "below_conduction_edge_in_hse06_ev": 2.66}, {"from_charge": "−1", "to_charge": "0", "above_valence_edge_in_hse06_ev": 3.3, "below_conduction_edge_in_hse06_ev": 2.24}], "u_by_charge_in_hse06_ev": {"0": 0.6}, "states_in_hse06": [{"charge": "+1", "unpaired_electrons": 0, "lowest_of_the_charges_tried_at_fermi_levels": "below 4.01 eV", "formation_energy_in_r2scan_ev": 0.04, "correction_included_in_hse06_ev": 0.06, "bonds_of_the_added_Ta": "O at 1.92, O at 1.94, O at 1.95, O at 1.97, O at 2.04, O at 2.13 Å", "unpaired_electrons_tried_in_either_method": [0], "starts": {"HSE06": 1, "r²SCAN": 7}, "largest_force_ev_per_angstrom": 0.019}, {"charge": "0", "unpaired_electrons": 1, "carriers": "on or beside the defect", "lowest_of_the_charges_tried_at_fermi_levels": "above 4.01 eV and below 4.61 eV", "formation_energy_in_r2scan_ev": 3.31, "bonds_of_the_added_Ta": "O at 1.97, O at 2.00, O at 2.01, O at 2.06, O at 2.12, O at 2.20 Å", "atoms_with_most_spin": [{"atom": "Ta112", "spin": 0.71}], "unpaired_electrons_tried_in_either_method": [1], "starts": {"HSE06": 1, "r²SCAN": 8}, "largest_force_ev_per_angstrom": 0.016}, {"charge": "−1", "unpaired_electrons": 0, "carriers": "on or beside the defect", "lowest_of_the_charges_tried_at_fermi_levels": "above 4.61 eV", "formation_energy_in_r2scan_ev": 6.99, "correction_included_in_hse06_ev": 0.22, "bonds_of_the_added_Ta": "O at 1.97, O at 1.99, O at 2.06, O at 2.08, O at 2.09, O at 2.29 Å", "other_minima": [{"uncorrected_energy_over_this_in_hse06_ev": 0.05, "unpaired_electrons": 2}], "unpaired_electrons_tried_in_either_method": [0, 2], "starts": {"HSE06": 2, "r²SCAN": 10}, "largest_force_ev_per_angstrom": 0.037, "relaxed_positions_of_atoms_that_moved_over_0.15_angstrom": {"Al18": [1.98, 9.85, 9.53], "Hf34": [1.39, 6.07, 10.3], "Hf38": [0.87, 0.45, 0.71], "O46": [1.35, 11.23, 8.41], "O54": [1.85, 2.11, 1.42], "O62": [9.98, 9.91, 0.52], "O66": [0.31, 9.31, 9.9], "O67": [1.17, 6.78, 1.29], "O95": [1.06, 9.36, 1.87], "Ta112": [10.72, 7.96, 0.6]}}]}